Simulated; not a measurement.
{"material": "amorphous Hf₀.₆In₀.₄O₁.₈ on GaN", "family": "amorphous insulators on GaN and silicon carbide", "design": {"channel": "GaN", "host": "Hf", "guest": "In", "share": 0.4, "nitrogen": 0}, "what": "band alignment of amorphous Hf₀.₆In₀.₄O₁.₈ on GaN(0001)", "method": "The line-up is the mean of 10 stacks in r²SCAN, and the insulator's edges are the median of 6 vibrating cells in dielectric-dependent PBE0. All were quenched with the learned potential PET-MAD. The channel's edges are HSE06's, with spin–orbit coupling. The code is our DFT code, but for the channel's lattice and spin–orbit shift and the permittivity, which are VASP's. The interfaces are abrupt, with no interlayer. A stack has a gap if r²SCAN gives it over 0.3 eV at its one k-point. The others are averaged in, and the barriers are unsound if they are the majority. The optical permittivity is from r²SCAN in VASP.", "check_against_measurements": {"summary": "Barriers for holes were compared with 18 photoemission values from three groups, mostly of simple oxides on GaN. A change of insulator within one group's values was 0.63 eV off, against 1.03 eV for predicting no change, but among the metal oxides alone it was hardly better than predicting no change. Barriers for electrons failed the same check (1.6 eV off, no better than no change), and oxynitrides, the interface's own dipole and the other properties are unchecked.", "properties": {"barrier for holes": {"bar": "missed, with an error in a change of 0.63 eV, where 0.5 was allowed and predicting no change gives 1.03", "least_change_taken_as_resolved": "0.65 eV"}}, "failed": {"barrier for electrons": "an error in a change of 1.63 eV, against a bar of 0.50 and 1.60 for predicting no change"}}, "known_limit": "Against 12 measured cases on GaN and SiC, ten of this method's conduction edges were within about 0.8 eV, as often high as low. MgO's was about 3 eV too low, and that of an oxide of Al and Ti 1.5 eV too high. So a change in the barrier for electrons between insulators was no better than predicting none.", "caveats": ["By our own rule, a cell is partly crystallised if its cations' strongest Bragg peak is over half a perfect crystal's. Glassy ones have 0.15 to 0.4 of it, and some lie between.", "The hybrid's gaps of these glasses can miss those of real films by about 2 eV either way. Silica's is 9.9 eV against a measured 8.9 (Afanas'ev and Stesmans, 2000), and MgO's barriers on GaN are 2.3 eV for holes and 0.1 for electrons, against a measured 1.2 and 2.8 (Supardan and colleagues, 2019)."], "against_photoemission": "This very pair wasn't compared. In the check's HfO₂ on GaN, the barrier for holes is 0.31 eV above the median of 2 series of measurements (whose values span 1.3 eV). This design may miss by another amount.", "percent_of_stacks_with_a_gap": 100.0, "channel_gap_ev": 3.154, "values": {"electron_barrier_ev": 0.202, "hole_barrier_ev": 1.171, "insulator_gap_ev": 4.527, "density_g_cm3": 8.057, "optical_permittivity": 4.084}, "standard_errors_of_sampling": {"electron_barrier_ev": 0.072, "hole_barrier_ev": 0.071, "insulator_gap_ev": 0.055, "density_g_cm3": 0.071, "optical_permittivity": 0.032}, "partly_crystallised_but_counted_with_the_rest": {"stacks": "0 of 10", "cells_of_the_glass": "1 of 6"}, "definitions": "The barrier for holes is the channel's valence edge less the insulator's, and that for electrons is the insulator's conduction edge less the channel's. By our own rule, the glass's valence edge passes over one filled level for every 20 anions, which in oxides usually puts it 0.2 to 0.7 eV under the highest, and with nitrogen can put it further. Its conduction edge passes over up to as many empty levels that are spread over fewer than ten atoms.", "run_times": ["r²SCAN and HSE06 on the channel's crystal in our DFT code (4 atoms): 11 s on 16 vCPUs (Intel Xeon).", "melt, quench and vibrations of the glass with PET-MAD, 6 runs (112 atoms): 2,584 to 2,791 s each on 4 vCPUs (AMD EPYC).", "r²SCAN relaxation of the glass in our DFT code, 6 runs (112 atoms): 167 to 700 s each on 16 vCPUs (AMD EPYC, Intel Xeon).", "levels of the glass in our DFT code, once with HSE06 and twice with dielectric-dependent PBE0, 6 runs (112 atoms): 450 to 1,529 s each on 16 vCPUs (AMD EPYC, Intel Xeon).", "melt and quench of the insulator on the channel with PET-MAD, 10 runs (289 atoms): 1,166 to 2,206 s each on 16 vCPUs (AMD EPYC).", "r²SCAN relaxation of the stack in our DFT code, 10 runs (379 atoms): 403 to 1,829 s each on 16 vCPUs (AMD EPYC, Intel Xeon)."]}